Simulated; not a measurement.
{"formula": "La2Rh3PtSi4", "space_group": "P-4m2", "property": "orbital make-up of the electronic states", "method": {"name": "r²SCAN, with Löwdin's projections of the states", "program": "our DFT code", "known_error": "In our tests on 61 crystals, our DFT code and VASP agreed within 0.05 eV on a centre and 1 point on a share nine times in ten, but another choice of orbitals often changes a share by 10 to 60% of itself, and typically moves a centre by 0.1 eV, or by 0.3 for an early metal's d and 0.7 for a metal's p."}, "notes": ["Our DFT code projects the states on free atoms' orbitals, made orthogonal by Löwdin's method, and our own script averages over energy, so counts and shares are approximate.", "A shell's centre is the mean energy of the middle 80% of its filled states, over all its element's atoms, and its marks are the means around their 10% and 90% points. Its count includes its share of the bonds, so a formally empty shell has one too.", "Energies are from the Fermi level, and states are counted down to −12 eV, or −17 for La 5d and Si 3p. A shell may have gaps between its marks, so its centre is a mean and needn't be a level. Weight in a distant band can pull a mark far out, and the centre too.", "Densities of states are of both spins, and are converged to about 5%, except beside narrow peaks and in dips. Those at the Fermi level are averaged over about 0.1 eV, so beside a steep edge they take in its tail.", "The rest of the states lies in shells that aren't named, such as most elements' outer s, or in no orbital, as between the atoms. Most metals' empty p shells aren't projected on, so their neighbours' counts and shares take in part of that weight.", "The d shell of La is wide enough to take in part of the neighbours' states, so its weight in the filled states and at the Fermi level can be too high.", "The f shell of La is empty in the free atom, so its count is mixed in from other states, and its weight in the filled states and at the Fermi level depends much on the projection.", "These states are calculated without spin–orbit coupling, which would split Pt 5d."], "values": {"filled_shells": {"La 5d": {"electrons_per_atom": 2.2, "centre_eV": -2.81, "lower_mark_eV": -7.9, "upper_mark_eV": -0.3}, "La 4f": {"electrons_per_atom": 0.2, "centre_eV": -2.05, "lower_mark_eV": -5.5, "upper_mark_eV": -0.2}, "Rh 4d": {"electrons_per_atom": 8.4, "centre_eV": -3.0, "lower_mark_eV": -5.2, "upper_mark_eV": -1.3}, "Pt 5d": {"electrons_per_atom": 8.9, "centre_eV": -4.34, "lower_mark_eV": -6.1, "upper_mark_eV": -2.4}, "Si 3p": {"electrons_per_atom": 2.7, "centre_eV": -3.6, "lower_mark_eV": -7.0, "upper_mark_eV": -0.6}}, "states_at_the_fermi_level_per_eV_per_atom": 0.54, "mean_states_per_eV_per_atom_in_ranges_from_the_fermi_level": {"−1.5 to 0 eV": 0.56, "−0.3 to 0 eV": 0.7, "0 to 0.3 eV": 0.56, "0 to 1.5 eV": 0.42}, "shares_at_the_fermi_level_percent": {"Si 3p": 30, "Rh 4d": 28, "La 5d": 25, "Pt 5d": 6, "La 4f": 3, "the rest": 8}, "states_at_the_fermi_level_per_eV_per_atom_of_its_element": {"La 5d": 0.67, "La 4f": 0.071, "Rh 4d": 0.51, "Pt 5d": 0.32, "Si 3p": 0.4}}, "structure": {"cell": {"a": 4.185, "c": 10.096}, "sites": [["La", "2g", 0, 0.5, 0.2597], ["Rh", "1a", 0, 0, 0], ["Rh", "2g", 0, 0.5, 0.6245], ["Pt", "1b", 0.5, 0.5, 0], ["Si", "1c", 0.5, 0.5, 0.5], ["Si", "1d", 0, 0, 0.5], ["Si", "2g", 0, 0.5, 0.8675]], "relaxed_in": "r²SCAN", "starting_structure": "a calculated one from the Alexandria database"}, "ground_state": {"method": "r²SCAN", "program": "our DFT code", "energy_above_hull_meV_per_atom": 64, "magnetic_order": "none"}, "notes_on_the_results": {"notes": ["Within 1.5 eV of the Fermi level the density of states, per eV and atom and averaged over about 0.1 eV, is highest (0.77) at −0.20 eV. It stays above half of that from −1.48 to +0.78 eV. Within 1.5 eV of the Fermi level it is lowest (0.28) at +1.00 eV."]}, "run_times": {"this_property": ["Our DFT code, r²SCAN single point with density of states (10 atoms, 324 k-points, 1,792-point k-mesh for the density of states): 39 s on 16 vCPUs (Intel Xeon)."]}}